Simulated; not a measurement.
{"formula": "CeTe3", "space_group": "Cmcm", "property": "a calculation that gave no result", "of": "relaxed structure and ground state", "method": {"name": "SCAN", "program": "VASP 6.6.1", "in_general": "The crystal is relaxed with density functional theory in VASP, a plane-wave PAW code, using SCAN, a meta-GGA functional, with spin. DFT starts from a learned potential's guess (PET-MAD or PET-OMat) where that lies near the starting structure, and from the starting structure too where the guess goes far. A few collinear magnetic orders are tried wherever a moment survives, and the relaxation keeps the starting symmetry unless such an order lowers it. All this is at 0 K, for perfectly ordered crystals, without zero-point energy, spin–orbit coupling, a Hubbard U or long-range dispersion forces. VASP gives the energies, forces and stresses, and our own optimiser moves the atoms and the cell, with the stress corrected for the finite cutoff."}, "notes": ["Its times may leave out other runs that it had begun."], "structure": {"relaxed_in": null, "starting_structure": "a calculated one from the Materials Project", "before_relaxation": {"space_group": "Cmcm", "cell": {"a": 4.391, "b": 26.255, "c": 4.393}, "sites": [["Ce", "4c", 0, 0.1689, 0.25], ["Te", "4c", 0, 0.2951, 0.25], ["Te", "4c", 0, 0.5741, 0.25], ["Te", "4c", 0, 0.9261, 0.25]]}}, "notes_on_the_results": {"notes": ["It was stopped before it finished."]}, "run_times": {"this_calculation": ["VASP, SCAN single point, 9 runs (light settings): from 2.6 min (8 atoms, 96 k-points) to 41 min (8 atoms, 160 k-points, spin-polarised) on 4 vCPUs (Intel Xeon), summing to 2.2 h.", "VASP, SCAN single point, 6 runs (spin-polarised, light settings): from 9.7 min (16 atoms, 50 k-points) to 18 h (32 atoms, 96 k-points) on 16 vCPUs, summing to 20 h.", "The learned potential PET-OMat, finite-difference Hessian to precondition DFT's relaxation, 6 runs: from 9 s (8 atoms) to 13 s (32 atoms) on 4 vCPUs, summing to 62 s.", "VASP, SCAN relaxation, 4 runs (8 atoms, spin-polarised): from 18 min (96 k-points, 5 steps) to 2.1 h (432 k-points, 7 steps) on 16 vCPUs, summing to 4.4 h.", "VASP, SCAN relaxation, 2 runs (32 atoms, spin-polarised, 4 steps): 3.8 h (18 k-points) and 5.0 h (24 k-points) on 32 vCPUs (AMD EPYC).", "VASP, SCAN relaxation, unfinished (32 atoms, 108 k-points, spin-polarised): 5.0 h on 32 vCPUs (AMD EPYC).", "Together these used 835 vCPU-hours."]}}